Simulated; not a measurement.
{"formula": "Ag2US3", "space_group": "C2/m", "property": "Bader charges", "method": {"name": "r²SCAN, with Bader's analysis of the density", "program": "our DFT code", "known_error": "In our tests on over 100 crystals, our DFT code's and VASP's mean charges of an element differed by 0.01 e in the median, and by about 0.3 e at most, in perchlorates, where our DFT code's match a calculation with all the electrons."}, "notes": ["Sites are numbered by element in the order of the structure's list, and are given only where an element's atoms differ by 0.05 e or more.", "A Bader charge is not an oxidation state: in a salt it's usually smaller, and in an alloy it also counts how the atoms share the space.", "Our own script averages the atoms' charges, and gives any maximum of the density on a bond between two like atoms of a non-metal or metalloid to those atoms.", "The values leave out spin–orbit coupling.", "The remaining notes are on the crystal's structure and ground state.", "A partly filled 5f shell has several states in r²SCAN, and a calculation can end in one that is up to 0.1 eV per atom above the lowest, with another gap and another ranking of the magnetic orders.", "The ground state's moments on uranium are the spins alone, without the orbital moments that spin–orbit coupling brings. The real moments on uranium, and their order, may be quite different, or they may vanish.", "r²SCAN puts the filled 5f levels of uranium too high and the empty ones too low, so the real gap may be much wider than r²SCAN's.", "The ground state's two gaps alone don't show whether spin–orbit coupling has inverted the bands.", "With spin–orbit coupling a gap in r²SCAN is usually too narrow, unless the bands are inverted, so it needn't be nearer the real one than the gap without.", "r²SCAN can choose the wrong magnetic order, or give one to a crystal that really has none."], "caution": "The crystal's structure or ground state is in some doubt; see the notes after the results.", "structure": {"cell": {"a": 15.344, "b": 4.182, "c": 9.225, "beta": 111.12}, "sites": [["Ag", "4i", 0.171, 0, 0.4507], ["Ag", "4i", 0.316, 0, 0.1118], ["U", "2a", 0, 0, 0], ["U", "2d", 0, 0.5, 0.5], ["S", "4i", 0.0025, 0, 0.7009], ["S", "4i", 0.3151, 0, 0.3737], ["S", "4i", 0.378, 0, 0.9089]], "relaxed_in": "r²SCAN", "starting_structure": "a calculated one from the Alexandria database"}, "values": {"mean_charges_e": {"Ag": 0.4, "U": 2.12, "S": -0.97}, "charges_of_unlike_sites_e": {"Ag1": 0.42, "Ag2": 0.37, "U1": 2.15, "U2": 2.09, "S1": -1.1, "S2": -0.85, "S3": -0.96}, "mean_basin_volumes_Å3": {"Ag": 21.0, "U": 19.8, "S": 25.4}}, "ground_state": {"method": "r²SCAN", "program": "our DFT code", "energy_above_hull_meV_per_atom": 35, "magnetic_order": "ferromagnetic", "kind_of_order_is_decided_in_this_method": false}, "notes_on_the_results": {"notes": ["The remaining notes are on the crystal's structure and ground state.", "The magnetic order is undecided, since the lowest states are too close to rank with confidence.", "The gap depends on the order: in r²SCAN and on the same k-points, another state, with opposed spins and no net moment, has a gap that is 0.31 eV wider."]}, "run_times": {"this_property": ["Our DFT code, r²SCAN single point with Bader charges (12 atoms, 192 k-points, spin-polarised): 2.4 min on 16 vCPUs (Intel Xeon)."]}}